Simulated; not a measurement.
{"property": "how strain changes a point defect's energies", "host": "B20 CoSi", "formula": "CoSi", "defect": "C on a site of Si", "symbol": "C_Si", "method": "Plane-wave PAW DFT, in a supercell of 128 sites with 4×4×4 k-points, Methfessel–Paxton smearing of 0.2 eV and the defect's own symmetry, at 0 K and without vibrations, dispersion or spin–orbit coupling. It started on that site and was rattled and relaxed, and no other site was searched. PBEsol relaxed the atoms to 0.005 eV/Å without strain, and to 0.01 at each strain of the series. r²SCAN and RPBE each moved the atoms again, without strain. Each method has its own lattice and elastic constants, and its cutoff's middle is 390 eV in PBEsol, 570 eV in r²SCAN and 390 eV in RPBE. Each relaxed cell was searched for lower electronic states of that symmetry. A strained one starts from the unstrained structure and magnetic order, so another form may come lower under strain. Dipoles come from the stress less the perfect supercell's, averaged over the defect's own symmetry.", "known_error": "On about 4×4×4 k-points the main method (PBEsol, or RPBE in Fe, Co and Ni) missed 63 measured volumes of solutes and vacancies in elemental metals by just over 25% of their mean size on average, with every clear sign right, which narrowly fails a mark that was set beforehand. It was worst in iron and for both vacancies that were checked, whose contractions came out about twice the measured ones. No compound was checked. The series' departures from straight lines depend on the k-mesh, and are unsure.", "definitions": "Strain and stress are positive in tension. The conventional cell's a lies along x and its b in the plane of x and y, and tensors are listed as xx, yy, zz, yz, xz and xy. The elastic dipole is minus the formation energy's slope in the strain, with the atoms' chemical potentials fixed. The relaxation volume is that energy's slope in the pressure, where 1 Å³ is 6.24 meV/GPa. It's the crystal's change of volume at a fixed number of sites. An atom's listed neighbours are only its nearest, and may leave out bonds that are over about a tenth longer. Under biaxial strain the crystal is a film on the named plane with a free face, and under uniaxial stress a bar along the named direction with free sides, both by linear elasticity.", "notes": [], "host_crystal": {"space_group": "P2_13", "a_b_c_Å": {"PBEsol": [4.385, 4.385, 4.385], "r²SCAN": [4.382, 4.382, 4.382], "RPBE": [4.458, 4.458, 4.458]}, "volume_per_atom_Å3": {"PBEsol": 10.54, "r²SCAN": 10.52, "RPBE": 11.08}, "bulk_modulus_GPa": {"PBEsol": 241, "r²SCAN": 246, "RPBE": 208}, "elastic_constants_in_PBEsol_GPa": {"C11": 406, "C12": 159, "C44": 131}}, "structure_in_PBEsol": {"point_group_within_0.04_Å": "3", "in_words": "One C has 4 Co at 2.01 to 2.09 Å, and lies 0.20 Å from a site of Si, which in the perfect crystal has 7 neighbours at a mean 2.35 Å. The host's other largest moves are Co by 0.41 Å.", "nearest_atoms_Å": ["C 0.00 0.00 0.00", "Co -1.88 0.17 -0.69", "Co 0.17 -0.69 -1.88", "Co -0.69 -1.88 0.17", "Co 1.21 1.21 1.21"]}, "change_in_the_cell's_moment_μB": {"PBEsol": 0.0, "r²SCAN": 1.6, "RPBE": 0.0}, "guest's_moment_μB": {"PBEsol": 0.0, "r²SCAN": 0.0, "RPBE": 0.0}, "Bader_charges_and_volumes_in_PBEsol": "C -0.70 e and 8.9 Å³; the perfect host's Co -0.54 e and 11.1 Å³; the perfect host's Si +0.54 e and 10.0 Å³", "elastic_dipole_eV": {"PBEsol": [-5.3, -5.3, -5.3, -3.3, -3.3, -3.3], "r²SCAN": [-3.0, -3.0, -3.0, -3.0, -3.0, -3.0], "RPBE": [-3.1, -3.1, -3.1, -3.2, -3.2, -3.2]}, "relaxation_volume_Å3": {"PBEsol": -3.5, "r²SCAN": -1.9, "RPBE": -2.4}, "slopes_of_the_formation_energy": {"meV_per_%_of_biaxial_strain": {"(0 0 1)": {"PBEsol": 64, "r²SCAN": 37, "RPBE": 38}}, "meV_per_%_of_strain_under_uniaxial_stress": {"[1 0 0]": {"PBEsol": 23, "r²SCAN": 13, "RPBE": 13}}}, "agreement_of_the_methods": "Each of the defect's volumes and slopes has 3 methods. Of the 3 that aren't close to zero, they agree on every sign, and their range is a median 43% of the largest size.", "series_in_PBEsol": {"hydrostatic_pressure": {"volume_change_%": [-1.5, 0.0, 1.5], "pressure_GPa": [3.76, 0.0, -3.48], "defect": {"change_in_formation_energy_meV": [-88, 0, 71], "mean_distance_from_C_to_its_4_nearest_Co_Å": [2.042, 2.032, 2.02]}}, "biaxial_strain_on_(0 0 1)": {"strain_%": [-2.0, -1.0, 0.0, 1.0, 2.0], "stress_GPa": [-9.63, -4.6, 0.0, 4.21, 8.05], "volume_change_per_unit_strain": 1.22, "defect": {"change_in_formation_energy_meV": [-216, -85, 0, 45, 55], "mean_distance_from_C_to_its_4_nearest_Co_Å": [2.071, 2.045, 2.032, 2.026, 2.026]}}, "uniaxial_stress_along_[1 0 0]": {"strain_%": [-1.0, 0.0, 1.0], "stress_GPa": [-3.31, 0.0, 3.02], "volume_change_per_unit_strain": 0.44, "defect": {"change_in_formation_energy_meV": [-32, 0, 16], "mean_distance_from_C_to_its_4_nearest_Co_Å": [2.039, 2.032, 2.031]}}}, "run_times": ["PBEsol relaxation, in the DFT code (128 atoms): 43 s on 32 vCPUs (AMD EPYC).", "PBEsol relaxation and search for lower states of the perfect supercell, in the DFT code (128 atoms): 75 s on 32 vCPUs (AMD EPYC).", "PBEsol relaxation and search for lower states, in the DFT code (128 atoms): 247 s on 32 vCPUs (AMD EPYC).", "PBEsol relaxations and searches for lower states under strain of the perfect supercell, in the DFT code, 3 runs (128 atoms): 165 to 366 s each on 32 vCPUs (AMD EPYC).", "PBEsol relaxations and searches for lower states under strain, in the DFT code, 3 runs (128 atoms): 671 to 2,123 s each on 32 vCPUs (AMD EPYC, Intel Xeon).", "r²SCAN relaxation and search for lower states of the perfect supercell, in the DFT code (128 atoms): 139 s on 32 vCPUs (AMD EPYC).", "r²SCAN relaxation and search for lower states, in the DFT code (128 atoms): 2,007 s on 32 vCPUs (AMD EPYC).", "RPBE relaxation and search for lower states of the perfect supercell, in the DFT code (128 atoms): 73 s on 32 vCPUs (AMD EPYC).", "RPBE relaxation and search for lower states, in the DFT code (128 atoms): 394 s on 32 vCPUs (AMD EPYC)."]}